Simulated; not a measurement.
{"formula": "TaC", "space_group": "Fm-3m", "property": "relaxed structure and ground state", "method": {"name": "RPBE", "program": "dft", "in_general": "The crystal is relaxed with density functional theory in a plane-wave PAW code, using RPBE, a GGA functional, with spin. DFT starts from a learned potential's guess (PET-MAD or PET-OMat) where that lies near the starting structure, and from the starting structure too where the guess goes far. A few collinear magnetic orders are tried wherever a moment survives, and the relaxation keeps the starting symmetry unless such an order lowers it. All this is at 0 K, for perfectly ordered crystals, without zero-point energy, spin–orbit coupling, a Hubbard U or long-range dispersion forces."}, "values": {"volume_Å3_per_atom": 11.35, "density_g_per_cm3": 14.11, "formation_energy_eV_per_atom": -0.553, "band_gap_eV": 0.0, "magnetic_order": "none"}, "structure": {"cell": {"a": 4.495}, "sites": [["Ta", "4a", 0, 0, 0], ["C", "4b", 0.5, 0.5, 0.5]], "relaxed_in": "RPBE", "starting_structure": "a measured one from the Crystallography Open Database", "before_relaxation": {"space_group": "Fm-3m", "cell": {"a": 4.454}, "sites": [["Ta", "4a", 0, 0, 0], ["C", "4b", 0.5, 0.5, 0.5]]}}, "measured": ["Measured at an unlisted temperature: a = 4.454 Å (Wyckoff, Crystal Structures, volume 1, 1963; COD 9008731). The relaxed volume is 2.8% larger."], "notes_on_the_results": {"notes": ["Relaxed TaC: space group Fm-3m, 2 atoms in the primitive cell, 11.35 Å³ per atom, 14.11 g/cm³", "Neighbours: Ta has 6 C at 2.25 Å and 12 Ta at 3.18 Å [TaC₆ octahedron]. C has 6 Ta at 2.25 Å.", "Formation energy: −0.553 eV per atom, from bcc Ta (space group Im-3m) and graphite (space group P6_3/mmc).", "Magnetism: no moments. No lower state came from starting with parallel spins.", "Band gap (RPBE): none, so it is a metal. The density of states at the Fermi level, averaged over about 0.1 eV, is 0.32 per eV per atom."]}, "run_times": {"this_calculation": ["RPBE single point, 4 runs (2 atoms): from 1 s (7×7×7 k-mesh, spin-polarised) to 2 s (13×13×13 k-mesh, spin-polarised, light settings) on 4 vCPUs (AMD EPYC), summing to 5 s.", "RPBE relaxation, 2 runs (2 atoms): 4 s (16×16×16 k-mesh, 5 steps) and 5 s (21×21×21 k-mesh, 4 steps) on 4 vCPUs (AMD EPYC).", "RPBE single point with band energies (2 atoms, 12×12×12 k-mesh, bands at 298 k-points): 2 s on 4 vCPUs (AMD EPYC).", "Together these used 64 vCPU-seconds."]}}